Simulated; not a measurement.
{"title": "The resistivity that dilute Cl adds to TaSi2", "method": "Plane-wave PAW DFT in our DFT code, at 570 eV with a Fermi–Dirac smearing of 0.1 eV. In a small cell of 72 sites, r²SCAN relaxed each defect from one or more shaken starts with no symmetry, and the lowest end was searched for lower electronic and magnetic states in each functional but LAK, which is run without spin, and only where r²SCAN finds no moment. A moment that gains under 0.01 eV is dropped. That form, and up to two within 0.2 eV of it, were then relaxed with their symmetry held in a large cell of 243 sites at the crystal's own lattice, which chose between them. The resistivity is that of a lone defect in the infinite metal, to all orders in the large cell's self-consistent potential (on 3×3×3 k-points), and is averaged over its equivalent sites and orientations. One at.% is one defect for each 100 of the crystal's atoms. PBEsol, RPBE and LAK take the same structure, scaled to their own volume of the crystal. It's the cold, dilute limit, with no phonons, clusters or Kondo effect, and with no spin–orbit coupling unless that is named.", "our tests": "In our r²SCAN tests on about ten symmetric defects in six good metals, a denser mesh or a smearing of 0.04 eV changed the resistivity by at most 2%, and a cell of half the size by at most 4% (or 5% for one very weak scatterer). On 28 impurities' places, about twice as many fresh starts of the same kinds found nothing lower by more than about 0.01 eV, but other kinds of start often did. The functionals' spread is no bound on the error. Every guest between the sites also had a separate search, which began with it in a host atom's place. That found a lower form for about one in twelve, all in compounds, and their records give that form or tell of it. About half of all the guests between the sites also had a wider search in VASP, which led to a form lower than ours for about 4% of them, so some of the rest probably have one too. Where H, B, C, N, O, F, P, S, Cl or Ar stands for a host atom, it was also searched from farther off that site. That found a lower form or pair at about one site in five, as their records say. Other guests had that search only in a few roomy hosts. About 600 of the searched sites also had a wider search in VASP, which led to a still lower form or pair at about 4% of them, so some of the rest probably have one too.", "lab check": "This method passed its lab check on elemental metals. The main method differed from the measured residual resistivities of 67 solutes and vacancies, in 12 elemental metals, by 30% on average, where our limit for passing is 35%. The 6 vacancies were off by a factor of 1.6 on average (5 too high), and the 12 solutes in cobalt by a factor of 1.6 on average (11 too low). The worst was a magnetic solute, too low by a factor of 4.9 in r²SCAN, but within a quarter in three other functionals. The main method differed from 6 less certain values, among them Ru's only two, by a factor of 2.3 on average. We found no measurement for Rh, Ir or a compound.", "host": {"formula": "TaSi2", "structure": "C40", "space group": "P6_222 (180)", "a, b and c in r²SCAN, Å": [4.776, 4.776, 6.56]}, "defects": [{"defect": "Cl between the sites", "the added resistivity in the dilute limit, in µΩ·cm per at.%, as a mean over directions": {"r²SCAN": 57.9, "PBEsol": 57.5, "RPBE": 58.1, "LAK": 57.4}, "the methods' range, as % of their mean": 1, "that resistivity along each axis, in r²SCAN": {"a": 65.1, "c": 43.4}, "that resistivity from the small cell, in r²SCAN": {"relaxed": 55.4, "relaxed, with spin–orbit coupling": 59.5}, "the relaxed defect, in r²SCAN": {"nearest atoms' distances from it, Å (and those of their sites in the perfect crystal)": ["2 Si at 2.20 (1.28)", "2 Ta at 2.41 (2.34)"], "largest move of a host atom, Å": 0.99, "swelling of the crystal at a fixed number of sites, Å³, from the stress": 21.6, "Bader charge, e": -1.14, "host atoms' median Bader charges, e": {"Ta": 0.94, "Si": -0.47}}, "search": {"starts": 7, "of which ended in this form": 2, "next lowest ends, in r²SCAN": [{"eV higher, in the large cell": 0.03, "nearest atoms": {"Si": 4, "Ta": 2}, "shortest distance, Å": 2.19}]}, "doubts": ["Some of these results are doubtful; see the notes after them."], "notes_on_the_results": {"doubts": ["A host atom has moved 0.99 Å from its site, so the name says only how the defect began, and the method is less reliable for it.", "Another form lies within 0.04 eV, and may be the real one."]}}, {"defect": "Cl bound to a vacancy on the Ta site", "the added resistivity in the dilute limit, in µΩ·cm per at.%, as a mean over directions": {"r²SCAN": 65.6, "PBEsol": 64.3, "RPBE": 65.1, "LAK": 65.0}, "the methods' range, as % of their mean": 2, "that resistivity along each axis, in r²SCAN": {"a": 81.2, "c": 34.4}, "that resistivity from the small cell, in r²SCAN": {"relaxed": 62.8, "with the host's atoms left on their sites": 58.4, "relaxed, with spin–orbit coupling": 64.3}, "the relaxed defect, in r²SCAN": {"nearest atoms' distances from it, Å (and those of their sites in the perfect crystal)": ["1 Si at 2.23 (1.78)", "1 Si at 2.43 (2.29)", "1 Si at 2.52 (2.40)", "1 Si at 2.53 (2.27)", "1 Ta at 2.58 (2.65)", "1 Si at 2.78 (2.61)"], "largest move of a host atom, Å": 0.47, "distance from the site's middle, Å": 0.98, "swelling of the crystal at a fixed number of sites, Å³, from the stress": 8.3, "Bader charge, e": -0.92, "host atoms' median Bader charges, e": {"Ta": 0.94, "Si": -0.47}}, "search": {"starts": 2, "of which ended in this form": 1, "next lowest ends, in r²SCAN": [{"eV higher, in the small cell": 0.28, "nearest atoms": {"Si": 4, "Ta": 1}, "shortest distance, Å": 2.2}]}}, {"defect": "Cl on the Si site", "the added resistivity in the dilute limit, in µΩ·cm per at.%, as a mean over directions": {"r²SCAN": 45.9, "PBEsol": 47.2, "RPBE": 50.4, "LAK": 47.6}, "the methods' range, as % of their mean": 9, "that resistivity along each axis, in r²SCAN": {"a": 48.6, "c": 40.4}, "that resistivity from the small cell, in r²SCAN": {"relaxed": 45.2, "with the host's atoms left on their sites": 49.6, "relaxed, with spin–orbit coupling": 49.6}, "the relaxed defect, in r²SCAN": {"nearest atoms' distances from it, Å (and those of their sites in the perfect crystal)": ["2 Ta at 2.58 (2.64)", "2 Ta at 2.66 (2.67)", "1 Si at 2.71 (2.52)", "2 Si at 2.75 (2.52)", "2 Si at 2.94 (2.89)", "1 Ta at 3.03 (2.93)", "2 Si at 3.10 (3.09)"], "largest move of a host atom, Å": 0.23, "distance from the site's middle, Å": 0.11, "swelling of the crystal at a fixed number of sites, Å³, from the stress": 3.8, "Bader charge, e": -0.79, "host atoms' median Bader charges, e": {"Ta": 0.94, "Si": -0.47}}, "search": {"starts": 2, "of which ended in this form": 2}}], "where it sits": {"about": "Each place's energy over the lowest one's, in eV, with any host atom that it replaces returned to the crystal. Vibrations are left out, and this doesn't say how much dissolves. The energies depend on the host's chemical potentials, and are given at the two outer bounds, where one of its own point defects costs nothing. A compound that forms a second phase first can stop an eV or more short of either. A functional is left out if those defects lack it, or if in it they would form by themselves. A place that is lowest at both bounds is lowest at any composition, and otherwise these don't settle it. From the small cell to the large one, the difference between the host's two chemical potentials moves in r²SCAN by about 0.3 eV at the bound that is rich in Si, so these energies may not have converged.", "at the bound that is rich in Ta": {"between the sites": {"r²SCAN": 4.91, "PBEsol": 4.83, "RPBE": 4.6}, "bound to a vacancy on the Ta site": {"r²SCAN": 4.92, "PBEsol": 4.77, "RPBE": 4.41}, "on the Si site": {"r²SCAN": 0.0, "PBEsol": 0.0, "RPBE": 0.0}}, "at the bound that is rich in Si": {"between the sites": {"r²SCAN": 4.14, "PBEsol": 4.21, "RPBE": 3.94}, "bound to a vacancy on the Ta site": {"r²SCAN": 0.0, "PBEsol": 0.0, "RPBE": 0.0}, "on the Si site": {"r²SCAN": 1.31, "PBEsol": 1.45, "RPBE": 1.22}}, "halfway between those": {"between the sites": {"r²SCAN": 3.87, "PBEsol": 3.8, "RPBE": 3.66}, "bound to a vacancy on the Ta site": {"r²SCAN": 1.8, "PBEsol": 1.66, "RPBE": 1.59}, "on the Si site": {"r²SCAN": 0.0, "PBEsol": 0.0, "RPBE": 0.0}}}, "series": ["The resistivity of Cl between the sites in conductors for wiring", "The resistivity of foreign atoms between the sites of TaSi2", "The resistivity of Cl in place of an atom in conductors for wiring", "The resistivity of foreign atoms on the Ta site of TaSi2", "The resistivity of foreign atoms on the Si site of TaSi2"], "structures, in r²SCAN": {"crystal": {"primitive vectors, Å": [[4.7755, 0.0, 0.0], [-2.3878, 4.1357, 0.0], [0.0, 0.0, 6.5604]], "atoms, Å": ["Ta -1.1939 2.0679 1.0934", "Ta 1.1939 2.0679 5.467", "Ta 2.3878 0 3.2802", "Si 2.3878 2.8239 3.2802", "Si -1.2517 3.4798 5.467", "Si 1.2517 3.4798 1.0934", "Si 0 1.3119 3.2802", "Si 3.6394 0.6559 5.467", "Si 1.1361 0.6559 1.0934"], "supercell, in primitive vectors": [[3, 0, 0], [0, 3, 0], [0, 0, 3]]}, "Cl between the sites": {"place in the crystal, Å": [0.596, 1.032, 2.187], "nearest atoms, from there": ["Cl 0 0 0", "Si -1.276 0.775 1.614", "Si 1.309 -0.717 -1.614", "Ta -1.87 1.067 -1.088", "Ta 1.859 -1.086 1.088", "Si -0.619 -2.491 1.076", "Si -1.848 -1.781 -1.076", "Si 1.812 1.824 1.11", "Si 0.674 2.482 -1.11", "Ta 0.606 -3.158 -1.133", "Ta -3.037 -1.054 1.133", "Ta -0.612 3.201 1.113", "Ta 3.078 1.07 -1.113", "Ta 0.593 1.06 3.328", "Ta 0.622 1.044 -3.328", "Si 0.526 -1.662 3.247", "Si -1.703 -0.376 -3.247", "Si 3.27 -1.768 -1.02", "Si -3.166 1.948 1.02", "Si 0.449 -1.803 -3.444", "Si -1.786 -0.513 3.444", "Si -1.858 3.771 -1.099", "Si 4.195 0.277 1.099", "Si 1.798 -3.868 1.083", "Si -4.249 -0.377 -1.083", "Si 3.043 -0.372 3.282", "Si -1.844 2.449 -3.282"]}, "Cl bound to a vacancy on the Ta site": {"place in the crystal, Å": [-1.194, 2.068, 1.093], "nearest atoms, from there": ["Cl -0.115 0.955 0.173", "Si 0.013 -1.273 -2.13", "Si 1.145 -0.733 2.216", "Si 0.062 -2.621 0.016", "Si 2.273 -1.361 -0.01", "Si -0.01 1.29 -2.323", "Si -1.211 0.603 2.317", "Si -2.437 -1.391 0.001", "Si -2.589 1.433 -0.097", "Si 2.618 1.448 -0.04", "Ta 1.168 2.004 2.153", "Si -0.013 3.183 0.109", "Ta -1.21 -2.069 2.228", "Ta -2.405 -0.006 -2.237", "Ta 2.416 0.014 -2.23", "Si -2.277 2.723 -2.192", "Si 2.337 -2.702 -2.188", "Si -1.23 3.348 2.226", "Si 1.18 -3.386 2.196", "Si -2.441 -2.707 -2.183", "Si 3.575 0.716 2.185", "Si -3.59 -0.766 2.194", "Si 2.433 2.736 -2.21", "Si 1.189 -0.755 -4.386", "Si -0.062 1.397 4.401", "Si 0.056 -1.428 4.405", "Ta -0.008 -4.098 -2.174"]}, "Cl on the Si site": {"place in the crystal, Å": [2.388, 2.824, 3.28], "nearest atoms, from there": ["Cl 0 0.108 0", "Ta -1.174 -0.743 2.139", "Ta 1.174 -0.743 -2.139", "Ta -2.369 1.314 -0.003", "Ta 2.369 1.314 0.003", "Si -1.268 0.728 -2.365", "Si 1.268 0.728 2.365", "Si 0 2.82 0", "Si -2.414 -1.571 -0.003", "Si 2.414 -1.571 0.003", "Ta 0 -2.921 0", "Si -1.142 1.984 2.188", "Si 1.142 1.984 -2.188", "Si 1.238 -2.165 2.18", "Si -1.238 -2.165 -2.18", "Ta -1.214 3.371 -2.192", "Ta 1.214 3.371 2.192", "Ta -3.573 -0.753 -2.192", "Ta 3.573 -0.753 2.192", "Si -3.641 0.659 2.175", "Si 3.641 0.659 -2.175", "Si -1.259 -3.496 2.186", "Si 1.259 -3.496 -2.186", "Si -1.133 0.64 4.367", "Si 1.133 0.64 -4.367", "Ta -1.203 -0.766 -4.403", "Ta 1.203 -0.766 4.403"]}}, "run_times": ["r²SCAN relaxation of the perfect crystal in our DFT code (9 atoms): 12 s on 8 vCPUs (AMD EPYC).", "r²SCAN relaxations from several starts, without symmetry, in our DFT code, 3 runs (72 to 73 atoms): 563 to 3,008 s each on 16 vCPUs (AMD EPYC, Intel Xeon 6975P-C).", "r²SCAN relaxation in our DFT code, in which at least one calculation stopped for want of memory, 4 runs: 162 to 509 s each on 16 vCPUs (AMD EPYC, Intel Xeon, Intel Xeon 6975P-C, Intel Xeon Platinum 8488C).", "r²SCAN relaxation in our DFT code, 4 runs (243 to 244 atoms): 40 to 54 s each on one H100.", "r²SCAN search for lower electronic states in our DFT code, 2 runs (72 to 73 atoms): 726 to 733 s each on 16 vCPUs (AMD EPYC, Intel Xeon 6975P-C).", "PBEsol stresses of the perfect crystal, for its volume, in our DFT code (9 atoms): 28 s on 8 vCPUs (AMD EPYC).", "PBEsol search for lower electronic states in our DFT code, 2 runs (72 to 73 atoms): 397 to 488 s each on 16 vCPUs (Intel Xeon, Intel Xeon 6975P-C).", "RPBE stresses of the perfect crystal, for its volume, in our DFT code (9 atoms): 27 s on 8 vCPUs (AMD EPYC).", "RPBE search for lower electronic states in our DFT code, 3 runs (72 to 73 atoms): 306 to 564 s each on 16 vCPUs (AMD EPYC, Intel Xeon 6975P-C).", "r²SCAN residual resistivity in our DFT code, in which at least one calculation stopped for want of memory, 3 runs: 124 to 163 s each on 16 vCPUs (AMD EPYC, Intel Xeon).", "r²SCAN residual resistivity in our DFT code, 3 runs (243 to 244 atoms): 40 to 58 s each on one H100.", "PBEsol residual resistivity in our DFT code, in which at least one calculation stopped for want of memory, 3 runs: 144 to 654 s each on 16 vCPUs (AMD EPYC, Intel Xeon 6975P-C).", "PBEsol residual resistivity in our DFT code, 3 runs (243 to 244 atoms): 33 to 45 s each on one H100.", "RPBE residual resistivity in our DFT code, in which at least one calculation stopped for want of memory, 3 runs: 148 to 233 s each on 16 vCPUs (AMD EPYC 9755, Intel Xeon, Intel Xeon 6975P-C).", "RPBE residual resistivity in our DFT code, 3 runs (243 to 244 atoms): 38 to 48 s each on one H100.", "LAK stresses of the perfect crystal, for its volume, in our DFT code (9 atoms): 35 s on 8 vCPUs (AMD EPYC).", "LAK residual resistivity in our DFT code, in which at least one calculation stopped for want of memory, 3 runs: 93 to 174 s each on 16 vCPUs (AMD EPYC, Intel Xeon, Intel Xeon 6975P-C).", "LAK residual resistivity in our DFT code, 3 runs (243 to 244 atoms): 47 to 50 s each on one H100.", "r²SCAN residual resistivity in our DFT code, 5 runs (72 to 73 atoms): 148 to 963 s each on 16 vCPUs (AMD EPYC, Intel Xeon, Intel Xeon 6975P-C).", "r²SCAN+SOC residual resistivity in our DFT code, in which at least one calculation stopped for want of memory, 3 runs: 5 to 100 s each on 16 vCPUs (AMD EPYC, Intel Xeon).", "r²SCAN+SOC residual resistivity in our DFT code, 3 runs (72 to 73 atoms): 50 to 75 s each on one H100.", "r²SCAN single point on the perfect supercell in our DFT code, 2 runs (72 to 243 atoms): 21 to 67 s each on 16 vCPUs (AMD EPYC).", "PBEsol single point on the perfect supercell in our DFT code (243 atoms): 89 s on 16 vCPUs (AMD EPYC).", "RPBE single point on the perfect supercell in our DFT code (243 atoms): 66 s on 16 vCPUs (AMD EPYC).", "r²SCAN stresses of the perfect crystal, for its volume, in our DFT code (9 atoms): 31 s on 8 vCPUs (AMD EPYC).", "PBEsol search for lower electronic states in our DFT code, in which at least one calculation stopped for want of memory: 347 s on 16 vCPUs (AMD EPYC).", "PBEsol search for lower electronic states in our DFT code (72 atoms): 22 s on one H100.", "r²SCAN search for lower electronic states in our DFT code, in which at least one calculation stopped for want of memory: 413 s on 16 vCPUs (AMD EPYC 9R45).", "r²SCAN search for lower electronic states in our DFT code (72 atoms): 37 s on one H100."]}